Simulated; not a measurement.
{"formula": "La2AuGe3", "space_group": "Fmmm", "property": "plasma frequency and Fermi velocity", "method": {"name": "r²SCAN", "program": "The DFT code and BoltzTraP2 26.3.1", "known_error": "In our tests on 28 metals, its plasma frequencies missed the measured ones by 13% in the median and were mostly too high, most of all in the magnets Fe and FeSn, at 1.7 and 2.6 times the measured."}, "notes": ["BoltzTraP2 interpolated the bands from 832 irreducible k-points. The sums over the Fermi surface are at 300 K, without spin–orbit coupling. The plasma frequency is Drude's, unscreened. All electrons are taken to have one mean free path λ, which isn't calculated. Correlations that make electrons heavier are left out."], "caution": "The crystal's structure or ground state is in some doubt; see the notes after the results.", "structure": {"cell": {"a": 8.636, "b": 8.832, "c": 14.953}, "sites": [["La", "8f", 0.25, 0.25, 0.25], ["La", "8h", 0, 0.2447, 0], ["Au", "8i", 0, 0, 0.3334], ["Ge", "8i", 0, 0, 0.1656], ["Ge", "16n", 0.25, 0, 0.0828]], "relaxed_in": "r²SCAN", "starting_structure": "a guess, made by putting other elements into a known structure and scaling its cell"}, "values": {"plasma_frequency_eV": 2.71, "rms_fermi_velocity_1e5_m_per_s": 4.47, "resistivity_times_mean_free_path_1e-16_ohm_m2": 34.0, "lowest_plasma_frequency_eV": 2.23, "highest_plasma_frequency_eV": 2.96, "resistivity_times_mean_free_path_along_best_axis_1e-16_ohm_m2": 31.5, "resistivity_times_mean_free_path_along_worst_axis_1e-16_ohm_m2": 39.1}, "ground_state": {"method": "r²SCAN", "program": "dft", "energy_above_hull_meV_per_atom": 10, "magnetic_order": "none"}, "notes_on_the_results": {"notes": ["The plasma frequency is 2.96 eV along c, 2.88 along a and 2.23 along b, with a root mean square of 2.71. On their own k-mesh, these sums have 0.33 states per eV and atom at the Fermi level.", "The resistivity times λ is 31.5 × 10⁻¹⁶ Ω m² along c, 32.4 along a and 39.1 along b, with a harmonic mean of 34.0.", "The remaining notes are on the crystal's structure and ground state.", "The crystal lies 10 meV per atom above another structure of this formula, one from Alexandria in space group C2/m."]}, "run_times": {"this_property": ["r²SCAN single point with band energies, 7 runs (12 atoms, 189 k-points): from 18 s (bands at 54 k-points) to 1.9 min (bands at 832 k-points) on 16 vCPUs (Intel Xeon), summing to 6.4 min.", "BoltzTraP2, band interpolation and Boltzmann transport, 4 runs (12 atoms, 6 bands): from 4 s (54 irreducible k-points) to 7 s (832 irreducible k-points) on 4 vCPUs (AMD EPYC), summing to 20 s.", "Together these used 1.7 vCPU-hours."]}}